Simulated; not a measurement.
{"molecule": "HfCl(OH)3", "what": "The cross section and rate for the ionisation of chlorotrihydroxohafnium by electrons, with its polarisability, in the gas", "formula": "H3ClHfO3", "ligands": {"OH": "hydroxo"}, "about": "Each species is calculated as one molecule in vacuum, in its lowest form found. Molecules are chosen to fill series, and some have never been made.", "series": ["The ions of MCl(OH)3, in the gas", "The ions of Hf(OH)3X, in the gas", "The ions of HfClX3, in the gas", "The ions of HfCl₄₋ₙ(OH)ₙ, in the gas", "The ions of HfCl(OH)ₙ, in the gas"], "method": {"structure": "The lowest form found of the neutral, a singlet, from starts that the learned potential OrbMol-v2 proposed. It was relaxed in ωB97X-D3(BJ), in PySCF.", "cross_section": "The binary-encounter-Bethe (BEB) model of Kim and Rudd (Phys. Rev. A 50, 3954), a formula with no fitted constant, on the binding and kinetic energies of Hartree–Fock orbitals from PySCF 2.15.1. Those are in def2-TZVP. The level with the largest share (91%) of the orbital that ωB97X-D3(BJ)'s ion lacks is moved to ωB97M-V's vertical ionisation energy, as is any that lies above that, and the others keep Hartree–Fock's energies, which are often too deep. The rates depend strongly on those levels, so they're rougher than the peak. It's the total over all the ions that a collision gives, but leaves out excitation followed by autoionisation. Orbitals of like energies are listed together. Atoms beyond Ne have that basis uncontracted, and SBKJC core potentials, after Huo and Kim (Chem. Phys. Lett. 319, 576). Ionisation from those cores is left out.", "on_G₀W₀'s_levels": "The same sum, on ωB97X-D3(BJ)'s orbitals in that basis, with their binding energies from PySCF's G₀W₀ (density-fitted, by analytic continuation), and with no level moved. Each estimates a band of the photoelectron spectrum, without spin–orbit coupling, though beyond about 20 eV a real band often breaks up into satellites. Levels that DFT puts deeper than 40 eV only keep DFT's energies, and are marked so. A level's make-up is Löwdin's, in the free atoms' orbitals.", "dipole_and_polarisability": "ωB97M-V without its VV10 term, in PySCF, with all electrons in x2c-TZVPPall and diffuse functions. The polarisability is the electronic part alone, from the dipole in small static fields."}, "checks_against_measurements": ["On 1 measured peak cross section of a transition metal's compound, BEB on Hartree–Fock's levels is off by 0.30 Å² (2.0%), but that is too few to judge. BEB on G₀W₀'s levels is off by 9.7%.", "The rates, and the cross sections away from the peak, aren't checked.", "On 23 measured first photoelectron bands of transition metals' compounds (mostly closed shells), G₀W₀ is off by a mean of 0.25 eV (2.6%) and at most 0.7 eV, which passes the limit of 5% that was set beforehand. Their deeper levels aren't checked.", "On 16 measured polarisabilities (of hydrides, halides, three metallocenes and OsO4), ωB97M-V is off by a mean of 0.31 Å³ (3.6%), which passes the limit of 6% that was set beforehand, as do its trends. It had no case like this one, so this counts as unchecked."], "vertical_ionisation_energy_eV": {"ωB97M-V": 11.15, "PBE0-D3(BJ)": 10.74, "r²SCAN-D4": 10.36, "B2GP-PLYP-D3(BJ)": 11.13, "CCSD(T)": 11.2}, "Hartree–Fock_orbitals_[binding_eV,kinetic_eV,electrons]": [[12.0, 25.4, 4, "moved to the ionisation energy"], [13.2, 30.3, 2], [13.4, 59.2, 2], [13.8, 55.6, 4], [14.1, 51.4, 2], [14.5, 53.3, 4], [18.7, 55.4, 4], [19.2, 52.5, 2], [28.4, 15.5, 2], [35.2, 74.3, 6], [46.0, 43.3, 6], [82.3, 33.1, 2], [559.2, 794.4, 6]], "BEB_cross_section_Å²": {"12 eV": 0.196, "15 eV": 1.26, "20 eV": 3.84, "30 eV": 7.62, "50 eV": 10.9, "70 eV": 12.0, "100 eV": 12.0, "200 eV": 9.98, "500 eV": 6.08, "1000 eV": 3.75}, "its_peak": {"eV": 84, "Å²": 12.1}, "BEB_rate_coefficient_for_Maxwellian_electrons_m³_per_s": {"kT = 2 eV": {"value": 1.8e-16, "with_the_methods'_highest_and_lowest_ionisation_energies": [1.7e-16, 2.6e-16]}, "kT = 3 eV": {"value": 1.8e-15, "with_the_methods'_highest_and_lowest_ionisation_energies": [1.7e-15, 2.3e-15]}, "kT = 5 eV": {"value": 1.3e-14, "with_the_methods'_highest_and_lowest_ionisation_energies": [1.3e-14, 1.5e-14]}, "kT = 10 eV": {"value": 7.5e-14, "with_the_methods'_highest_and_lowest_ionisation_energies": [7.5e-14, 8.2e-14]}}, "on_G₀W₀'s_levels": {"G₀W₀_levels_[binding_eV,kinetic_eV,electrons,make-up]": [[11.3, 30.6, 4, "80% Cl 3p"], [11.8, 62.1, 2, "99% O 2p"], [12.1, 40.9, 2, "49% Cl 3p, 47% O 2p"], [12.3, 52.9, 4, "81% O 2p"], [12.7, 40.6, 2, "45% O 2p, 37% Cl 3p"], [12.9, 52.2, 4, "78% O 2p"], [17.1, 57.1, 4, "69% O 2p"], [17.6, 53.7, 2, "72% O 2p"], [23.8, 15.6, 2, "90% Cl 3s"], [30.5, 75.0, 6, "73% O 2s"], [41.6, 43.1, 6, "95% Hf 5p", "DFT's"], [73.7, 33.6, 2, "98% Hf 5s", "DFT's"], [522.8, 793.8, 6, "100% O 1s", "DFT's"]], "BEB_cross_section_Å²": {"12 eV": 0.162, "15 eV": 1.88, "20 eV": 4.86, "30 eV": 9.02, "50 eV": 12.7, "70 eV": 13.7, "100 eV": 13.7, "200 eV": 11.3, "500 eV": 6.81, "1000 eV": 4.18}, "its_peak": {"eV": 82, "Å²": 13.8}, "BEB_rate_coefficient_for_Maxwellian_electrons_m³_per_s": {"kT = 2 eV": 2.4e-16, "kT = 3 eV": 2.3e-15, "kT = 5 eV": 1.7e-14, "kT = 10 eV": 9.1e-14}, "agreement": "Its first level, at 11.26 eV, is 1% above ωB97M-V's vertical ionisation energy without its spin–orbit shift. Its peak is 14% above that on Hartree–Fock's levels, and its rate at kT = 3 eV is 31% above theirs."}, "in_ωB97M-V": {"dipole_moment_D": 3.54, "mean_polarisability_Å³": 9.62}, "atoms_in_ωB97X-D3(BJ)_Å": "Hf 0.000 0.000 0.000; Cl 2.256 0.309 -0.677; O -0.022 -0.825 1.733; H -0.134 -1.028 2.655; O -0.867 1.711 0.075; H -1.432 2.465 -0.056; O -0.885 -1.129 -1.275; H -1.342 -1.845 -1.704", "run_times": ["ωB97X-D3(BJ) relaxations of a neutral species, with its vibrations, and its single points in four functionals and with spin–orbit coupling, and its ions at that structure, its Hartree–Fock orbitals and its dipole in small fields, in PySCF (8 atoms): 635 s on 8 vCPUs (AMD EPYC).", "ωB97X-D3(BJ) single points of a neutral and its cation, with the neutral's Hartree–Fock orbitals and G0W0 levels, in PySCF (8 atoms): 78 s on 4 vCPUs (AMD EPYC)."]}